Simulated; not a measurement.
{"formula": "NaLa2TaO6", "space_group": "P2_1/c", "property": "orbital make-up of the electronic states", "method": {"name": "r²SCAN, with Löwdin's projections of the states", "program": "our DFT code", "known_error": "In our tests on 61 crystals, our DFT code and VASP agreed within 0.05 eV on a centre and 1 point on a share nine times in ten, but another choice of orbitals often changes a share by 10 to 60% of itself, and typically moves a centre by 0.1 eV, or by 0.3 for an early metal's d and 0.7 for a metal's p."}, "notes": ["Our DFT code projects the states on free atoms' orbitals, made orthogonal by Löwdin's method, and our own script averages over energy, so counts and shares are approximate.", "A shell's centre is the mean energy of the middle 80% of its filled states, over all its element's atoms, and its marks are the means around their 10% and 90% points. Its count includes its share of the bonds, so a formally empty shell has one too.", "What a shell has below the lowest energy that is counted, as in the 2s bands of N, O and F, is left out, so its count can be short.", "Energies are from the valence-band top, and states are counted down to −12 eV. A shell may have gaps between its marks, so its centre is a mean and needn't be a level. Weight in a distant band can pull a mark far out, and the centre too.", "The shares of the highest filled and the lowest empty state are means over any states that are degenerate with them. Those within 0.3 eV can differ, since a flatter band nearby can outweigh that state.", "The rest of the states lies in shells that aren't named, such as most elements' outer s, or in no orbital, as between the atoms. Most metals' empty p shells aren't projected on, so their neighbours' counts and shares take in part of that weight.", "The d shell of La is wide enough to take in part of the neighbours' states, so its weight in the filled states can be too high.", "The f shell of La is empty in the free atom, so its count is mixed in from other states, and its weight in the filled states depends much on the projection.", "r²SCAN puts the empty f levels of La too low, so their share of the lowest empty states can be too high.", "These states are calculated without spin–orbit coupling, which would split Ta 5d.", "The remaining notes are on the crystal's structure and ground state.", "In a wide-gap oxide of Ti, V, Nb, Ta, Mo or W, the gap in r²SCAN is typically 0 to 15% below the measured edge of absorption, by our tests."], "structure": {"cell": {"a": 5.692, "b": 5.975, "c": 9.882, "beta": 124.32}, "sites": [["Na", "2a", 0, 0, 0], ["La", "4e", 0.2293, 0.0587, 0.7456], ["Ta", "2d", 0.5, 0, 0.5], ["O", "4e", 0.1634, 0.1753, 0.4489], ["O", "4e", 0.2615, 0.7226, 0.4304], ["O", "4e", 0.3884, 0.0521, 0.2718]], "relaxed_in": "r²SCAN", "starting_structure": "a calculated one from the Materials Project"}, "values": {"filled_shells": {"La 5d": {"electrons_per_atom": 1.1, "centre_eV": -2.21, "lower_mark_eV": -3.5, "upper_mark_eV": -0.7}, "La 4f": {"electrons_per_atom": 0.2, "centre_eV": -1.26, "lower_mark_eV": -3.0, "upper_mark_eV": -0.3}, "Ta 5d": {"electrons_per_atom": 2.3, "centre_eV": -3.12, "lower_mark_eV": -3.6, "upper_mark_eV": -2.3}, "O 2p": {"electrons_per_atom": 4.9, "centre_eV": -1.62, "lower_mark_eV": -3.3, "upper_mark_eV": -0.3}}, "shares_within_0.3_eV_of_the_valence_band_top_percent": {"O 2p": 93, "La 5d": 2, "La 4f": 1, "the rest": 3}, "shares_within_0.3_eV_of_the_conduction_band_bottom_percent": {"Ta 5d": 42, "La 4f": 27, "La 5d": 13, "O 2p": 13, "the rest": 4}, "shares_of_the_highest_filled_state_percent": {"O 2p": 95, "La 4f": 1, "La 5d": 1, "the rest": 3}, "shares_of_the_lowest_empty_state_percent": {"Ta 5d": 43, "La 4f": 33, "O 2p": 11, "La 5d": 7, "the rest": 5}}, "ground_state": {"method": "r²SCAN", "program": "our DFT code", "energy_above_hull_meV_per_atom": 0, "magnetic_order": "none"}, "run_times": {"this_property": ["Our DFT code, r²SCAN single point with density of states (20 atoms, 75 k-points, 700-point k-mesh for the density of states): 40 s on 16 vCPUs (AMD EPYC)."]}}